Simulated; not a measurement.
{"property": "XPS core-level shifts at a defect", "host": "bulk 2H-MoS₂", "formula": "MoS2", "space_group": "P6_3/mmc", "defect": "C on a site of S next to a vacancy of S", "symbol": "C_S–v_S(0)", "charge": 0, "series": ["Core-level shifts of C in bulk 2H-MoS₂", "Core-level shifts of the host's atoms around a guest on a site of S next to a vacancy of S in bulk 2H-MoS₂"], "method": "Every value is calculated by DFT, and not measured, in the plane-wave PAW program VASP 6.6.1. The cell has 120 sites, on the measured lattice (Physical Review B 65, 0921051, 2002), with one mean-value k-point, a cutoff of 410 eV and the PAW files C, Mo_sv and S_GW. The start is the lowest state of this charge in an earlier search of many sites, shapes and spins, in r²SCAN and HSE06. Its relaxation is in the meta-GGA r²SCAN, as a closed shell. That state's bonds, charges and core levels are used to choose at most three atoms, within 5.5 Å of the defect. On that structure, r²SCAN, the screened hybrid HSE06 and the GGA PBEsol give each one's binding energy as the difference of two total energies (ΔSCF), without and with a whole core hole. Its electron leaves the cell, the valence electrons relax, and the atoms and the other core electrons are held. The hole has no spin, and there is no spin–orbit coupling. Such an energy holds a constant of the PAW file, so only its shift is given, from a reference in the same supercell. Our own code aligns each cell with the perfect one by its far atoms' core levels, and takes out the potential of a charged defect's images, as Kumagai and Oba's point charges (Phys. Rev. B 89, 195205) in the crystal's calculated static permittivity. Bader charges are from critic2, with the smooth valence density summed in the whole density's basins, so they can differ from all-electron ones. The warm-ups start from neutral atoms' density, which in a charged cell draws a harmless warning from VASP's mixer (BRMIX).", "definitions": "A positive shift is to a higher binding energy. It's that between two peaks of one sample, with one Fermi level, in the limit of few defects. A defect that moves the Fermi level also moves all the peaks together, which isn't counted. A charged defect's own potential is counted, with no screening by free carriers or by a nearby defect of the other sign. The initial-state part is from the Kohn–Sham core level in the ground state, and the screening part is the rest, which is negative where the electrons screen the hole better than at the reference. The final state is the one that an SCF with a closed shell reached, and there are no satellites, widths or intensities. Few atoms lie beside a dilute defect, so a shift doesn't show that its peak could be seen. A small v is a vacancy.", "lab_check": "This method missed its lab check, whose mark was a mean miss of 25%. On 36 shifts of a host's atom with one or two known bonds changed, r²SCAN's mean miss was 0.63 eV, or 56% of the measured shifts' mean size (59% in HSE06 and 52% in PBEsol). Of the 34 that were measured at 0.3 eV or more, it gave 33 the right sign and 1 almost no shift, but it gave the smaller shift of Si–H in silicon the wrong sign. All are lines of O, C, Si, Ge or As, so no metal's line was checked, and none was measured at a lone defect in a bulk crystal. They are of the same bond at a surface, at an interface or in a film, where its strain, screening and charge differ. Our shift was too large in 13 of the 14 where our defect was charged (mostly O–H), and too small in 15 of the 22 where it was neutral. On 6 shifts between two forms of a guest, mostly in heavily doped or implanted samples, r²SCAN's mean miss was 2.55 eV (89%), with every sign right. Most of that miss is from two shifts in SiO₂ between forms of opposite charge, which it made about 2.5 times too large.", "known_error": "In our tests in r²SCAN, a cell about twice as large moved 35 shifts at 16 charged defects by a mean 0.02 eV (1.5% of their mean size) and at most 0.08, and 12 shifts at 6 neutral ones by a mean 0.04 eV (6%) and at most 0.15, at a deep defect in silicon. A cutoff of 600 eV with harder PAW files for the light elements moved 20 shifts by a mean 0.01 eV (0.7%). Like atoms' core levels in the perfect cells differ by up to 0.04 eV, and mostly by under 0.01, so a shift of under 0.1 eV means little. Searching 61 defects again, with three times the random moves, found a lower state at 7 of their 183 stable charges (4%).", "notes": ["In our test on one pair of gas molecules, the frozen core of this PAW file for Mo made the Mo 3d shift 7% larger than all-electron ΔSCF's in PySCF.", "In our tests on a few gas molecules, the frozen core of this PAW file for S made S 2p shifts about 6% larger than all-electron ΔSCF's in PySCF."], "lines": [{"line": "C 1s", "atom": "C1", "which": "the defect's own C", "neighbours_in_r²SCAN": "3 Mo at 1.96 Å", "Bader_charge_in_r²SCAN_e": -1.12, "against": "the line of C_S(-2) in the same crystal", "shift_eV": {"r²SCAN": 1.76, "HSE06": 1.86, "PBEsol": 1.62}, "agreement_between_methods": "The three methods agree on the sign. They span 0.24 eV, or 14% of their mean size.", "parts_in_r²SCAN_eV": {"initial_state": 1.42, "screening": 0.34}, "alignment_and_images_included_in_r²SCAN_eV": 0.42, "reference_sites_in_r²SCAN": [{"neighbours": "3 Mo at 2.02 to 2.03 Å", "Bader_charge_e": -0.96}]}, {"line": "Mo 3d", "atom": "Mo3", "which": "the Mo whose bonds the defect changes most, or one of several such, which is on or near a site of its own, 2.0 Å from the nearest part of the defect", "neighbours_in_r²SCAN": "1 C at 1.96 Å and 4 S at 2.38 Å", "Bader_charge_in_r²SCAN_e": 1.3, "against": "the line of Mo in the perfect crystal", "shift_eV": {"r²SCAN": -0.19, "HSE06": -0.15, "PBEsol": -0.21}, "agreement_between_methods": "The three methods agree on the sign. They span 0.06 eV, or 33% of their mean size.", "parts_in_r²SCAN_eV": {"initial_state": -0.14, "screening": -0.05}, "alignment_and_images_included_in_r²SCAN_eV": -0.14, "reference_sites_in_r²SCAN": [{"neighbours": "6 S at 2.40 Å", "Bader_charge_e": 1.26}]}, {"line": "S 2p", "atom": "S12", "which": "of the S at and around the defect, the one with the largest initial-state shift, which is on or near a site of its own, 3.3 Å from the nearest part of the defect", "neighbours_in_r²SCAN": "3 Mo at 2.38 to 2.42 Å", "Bader_charge_in_r²SCAN_e": -0.62, "against": "the line of S in the perfect crystal", "shift_eV": {"r²SCAN": 0.03, "HSE06": 0.04, "PBEsol": 0.02}, "agreement_between_methods": "The three methods agree that it's within 0.1 eV of zero. They span 0.02 eV.", "parts_in_r²SCAN_eV": {"initial_state": 0.05, "screening": -0.02}, "alignment_and_images_included_in_r²SCAN_eV": -0.14, "reference_sites_in_r²SCAN": [{"neighbours": "3 Mo at 2.40 Å", "Bader_charge_e": -0.63}]}], "structure_in_r²SCAN": {"shape": "One C lies 0.91 Å from a 3-fold site of S, with 3 Mo at 1.96 Å. A 3-fold site of S is empty, 2.20 Å from the C.", "largest_force_eV_per_Å": 0.02, "triplet_above_the_closed_shell_at_this_structure_and_k_point_eV": 0.72, "nearest_and_most_shifted_atoms": {"columns": "atom, x, y and z (Å from the defect's middle), Bader charge (e), and initial-state shift (eV; C 1s, Mo 3d and S 2p) from its own site in the perfect crystal, or for one of the defect's own atoms from its reference", "rows": ["C1 0.000 0.001 1.098 -1.12 +1.42", "Mo2 0.000 -1.840 0.439 +1.29 -0.13", "Mo3 1.595 0.921 0.436 +1.30 -0.14", "Mo4 -1.595 0.921 0.436 +1.30 -0.13", "S5 1.577 -2.724 -1.107 -0.66 +0.00", "S6 1.570 2.727 -1.112 -0.66 +0.00", "S7 -1.578 -2.725 -1.106 -0.66 +0.00", "S8 3.149 -0.004 -1.109 -0.66 +0.00", "S9 -3.149 -0.004 -1.109 -0.66 +0.00", "S10 -1.572 2.728 -1.111 -0.66 +0.00", "S11 1.588 2.698 2.013 -0.62 +0.05", "S12 -1.589 2.699 2.014 -0.62 +0.05", "S13 1.542 -2.723 2.017 -0.62 +0.05", "S14 -1.542 -2.723 2.017 -0.62 +0.05", "S15 -3.132 0.030 2.015 -0.62 +0.05", "S16 3.132 0.030 2.015 -0.62 +0.05"]}, "references": {"C_S(-2)": "One C lies 0.51 Å from a 3-fold site of S, with 3 Mo at 2.02 to 2.03 Å."}, "primitive_cell_Å": ["3.1690 0.0000 0.0000", "-1.5845 2.7444 0.0000", "0.0000 0.0000 12.3240"], "supercell_matrix": [[4, 0, 0], [0, -1, -1], [3, 5, 0]], "nearest_image_Å": 12.7}, "run_times": ["r²SCAN relaxation in VASP, with core levels and a triplet's single point, 2 runs (119 to 120 atoms): 680 to 974 s each on 16 vCPUs (AMD EPYC).", "r²SCAN relaxation of the perfect cell in VASP, with core levels (120 atoms): 295 s on 16 vCPUs (AMD EPYC).", "r²SCAN single point in VASP, and its Bader charges in critic2, 3 runs (119 to 120 atoms): 241 to 639 s each on 16 vCPUs (AMD EPYC).", "r²SCAN single points without a core hole and with each, in VASP, from a semilocal warm-up, 4 runs (119 to 120 atoms): 483 to 924 s each on 16 vCPUs (AMD EPYC, Intel Xeon).", "HSE06 single point without a core hole, in VASP, from a semilocal warm-up, 3 runs (119 to 120 atoms): 1,136 to 1,629 s each on 16 vCPUs (AMD EPYC, Intel Xeon).", "HSE06 single point with a core hole, in VASP, from a semilocal warm-up, 6 runs (119 to 120 atoms): 1,240 to 1,817 s each on 16 vCPUs (AMD EPYC, Intel Xeon).", "PBEsol single points without a core hole and with each, in VASP, from a semilocal warm-up, 4 runs (119 to 120 atoms): 191 to 451 s each on 16 vCPUs (AMD EPYC).", "PBEsol single point without a core hole, in VASP, from a semilocal warm-up (120 atoms): 118 s on 16 vCPUs (AMD EPYC)."]}